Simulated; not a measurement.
{"formula": "Sc2SiO4(CO3)", "space_group": "P-1", "property": "band gap under pressure", "method": {"name": "r²SCAN, from cells of slightly less and more volume with the shape and atoms relaxed, at 0 K", "program": "dft", "known_error": "In our tests of r²SCAN on nine mostly stiff crystals without moments, the gap's dE/d ln V was on average 1.0 eV from the measured one and its dE/dP 7 meV per GPa, though a soft crystal's error per GPa can be many times that."}, "notes": ["The remaining notes are on the crystal's structure and ground state.", "The gap in r²SCAN is typically 20 to 30% too narrow, by our tests."], "structure": {"cell": {"a": 6.194, "b": 6.33, "c": 6.38, "alpha": 94.26, "beta": 94.84, "gamma": 116.1}, "sites": [["Sc", "2i", 0.25, 0.3091, 0.0831], ["Sc", "2i", 0.2506, 0.8229, 0.3289], ["Si", "2i", 0.2321, 0.751, 0.8388], ["C", "2i", 0.3012, 0.2645, 0.5798], ["O", "2i", 0.0406, 0.4599, 0.2325], ["O", "2i", 0.1461, 0.2491, 0.7033], ["O", "2i", 0.1722, 0.913, 0.019], ["O", "2i", 0.2314, 0.1663, 0.3838], ["O", "2i", 0.358, 0.9003, 0.652], ["O", "2i", 0.4042, 0.6497, 0.9541], ["O", "2i", 0.4726, 0.6296, 0.3529]], "relaxed_in": "r²SCAN", "starting_structure": "a guess, made by putting other elements into another crystal's structure, and relaxing or resizing it with learned potentials"}, "values": {"gap_slope_with_pressure_meV_per_GPa": 27.2, "gap_slope_with_log_volume_eV": -4.08, "least_direct_gap_slope_with_log_volume_eV": -3.41, "hydrostatic_bulk_modulus_GPa": 150}, "ground_state": {"method": "r²SCAN", "program": "dft", "energy_above_hull_meV_per_atom": 4, "band_gap_eV": 4.33, "magnetic_order": "none"}, "notes_on_the_results": {"notes": ["With 2% less and more volume (steps of 0.02 in ln V), and the shape and atoms relaxed, the pressure changes by +3.20 and −2.81 GPa, which is a bulk modulus of 150 GPa. Each 1% of volume changes a by 0.26%, b by 0.38% and c by 0.38%, and the angles too.", "The r²SCAN gap changes by +87 meV when squeezed and by −76 meV when stretched, so dE/d ln V is −4.08 eV and dE/dP is 27.2 meV per GPa.", "The least direct gap changes by +74 meV when squeezed and by −63 meV when stretched, so its dE/d ln V is −3.41 eV and its dE/dP is 22.7 meV per GPa."]}, "run_times": {"this_property": ["r²SCAN relaxation in a fixed cell, 9 runs (22 atoms, 210 k-points): from 18 s (2 steps) to 39 s (5 steps) on 16 vCPUs (AMD EPYC), summing to 4.5 min.", "r²SCAN single point with band energies, 3 runs (22 atoms, 48 k-points, bands at 99 k-points): 9 to 11 s each on 16 vCPUs (AMD EPYC), summing to 30 s.", "Together these used 80 vCPU-minutes."]}}